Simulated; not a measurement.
{"formula": "Mg2C", "space_group": "Fm-3m", "property": "Bader charges", "method": {"name": "r²SCAN, with Bader's analysis of the density", "program": "our DFT code", "known_error": "In our tests on over 100 crystals, our DFT code's and VASP's mean charges of an element differed by 0.01 e in the median, and by about 0.3 e at most, in perchlorates, where our DFT code's match a calculation with all the electrons."}, "notes": ["A Bader charge is not an oxidation state: in a salt it's usually smaller, and in an alloy it also counts how the atoms share the space.", "Our own script averages the atoms' charges, and gives any maximum of the density on a bond between two like atoms of a non-metal or metalloid to those atoms.", "The remaining notes are on the crystal's structure and ground state.", "The gap in r²SCAN is typically 20 to 30% too narrow, by our tests."], "values": {"mean_charges_e": {"Mg": 1.6, "C": -3.2}, "mean_basin_volumes_Å3": {"Mg": 5.7, "C": 28.5}}, "structure": {"cell": {"a": 5.422}, "sites": [["Mg", "8c", 0.25, 0.25, 0.25], ["C", "4a", 0, 0, 0]], "relaxed_in": "r²SCAN", "starting_structure": "a calculated one from the Materials Cloud three-dimensional crystals database, as copied in the data set Massive Atomic Diversity"}, "ground_state": {"method": "r²SCAN", "program": "our DFT code", "energy_above_hull_meV_per_atom": 161, "magnetic_order": "none"}, "run_times": {"this_property": ["Our DFT code, r²SCAN single point with Bader charges (3 atoms, 1,024 k-points): 2 s on 4 vCPUs (AMD EPYC)."]}}